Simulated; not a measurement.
{"fragment": "HI", "formula": "HI", "face": "CoSi₂(111)", "about": "Part of a network of reactions for the thermal atomic layer deposition of CoSi2 on itself. The slab was cut from the crystal at rev-vdW-DF2's lattice (a = 5.349 Å), and is 10.7 Å thick, with its lowest 50% of atoms held and Si outermost. In rev-vdW-DF2 it had the lowest surface energy of 18 endings of 9 low-index faces that aren't polar, each in its smallest cell, at chemical potentials midway between those of the film's equilibria with its two neighbouring solids. In rev-vdW-DF2's tests of this slab with Cl, CO and an adatom, a finer k-mesh than the energies' moved an energy of adsorption by up to 0.02 eV (1.6%), a wider cell (where the site was the same) by 0.01 eV (1.2%), and more held layers by 0.09 eV (7.5%), where the percentages are of those energies' mean size.", "method": "Plane-wave PAW DFT. rev-vdW-DF2 made the structures and vibrations, from starts that learned potentials proposed, and r²SCAN+rVV10, optB88-vdW and RPBE are single points on those structures. optB88-vdW is close kin to rev-vdW-DF2, so their agreement shows little, and RPBE has no dispersion, so it binds large fragments too weakly. A star marks what is adsorbed. Each fragment is alone in its cell on a clean face, where a film that grows is crowded and rough. Energies are electronic, with no zero-point energy unless they say so. The slab is Co36Si72, with its lowest 54 atoms held, in a cell of 1.12 nm² by 30 Å, with a dipole correction. Its k-mesh is 2×2 shifted for structures and 3×3 shifted for energies, which are extrapolated from a Gaussian smearing of 0.2 eV. Each energy had a search for lower electronic states. rev-vdW-DF2's also tested for a magnet, and the other methods have spin only where it found one. Free molecules and solids were relaxed in rev-vdW-DF2 too, in cells and meshes of their own, and each method has one cutoff for them and the slab. Atoms count as bonded within 1.22 times the sum of their covalent radii plus 0.1 Å, and hollows of different stacking aren't told apart. Wavenumbers are with the slab held still, so by the reduced mass the stretch of a bond to one of its atoms is too low, by up to about half where that atom is much the lighter.", "search": "The learned potential PET-MAD relaxed 32 starts, which were made by docking it at random sites. It then tried 16 changes to the lowest. Another learned potential relaxed 48 more starts. DFT relaxed 5 of the proposed structures.", "known_errors": ["Against 9 binding energies of H, O and small molecules on Ru, Rh and Ir, derived from measurements, the mean absolute error was 0.33 eV (29% of the mean size) in rev-vdW-DF2, 0.49 (43%) in r²SCAN+rVV10, 0.33 (29%) in optB88-vdW and 0.29 (25%) in RPBE. In rev-vdW-DF2, all of them were too strong. RPBE's error is mostly that of NH₃ and two alkanes, which it binds too weakly or not at all. In rev-vdW-DF2, 7 differences between them of over 0.2 eV (0.61 on average) were 25% off, and 100% had the right sign. So rev-vdW-DF2 missed our pass mark (0.2 eV and 25%, with differences under 50% off and 85% right in sign). Trends between faces are barely tested. No measured case had a halogen, a precursor or a large ligand, or was on Mo or a compound.", "A random 75 early fragments were searched again, about three times as hard and from another seed. In rev-vdW-DF2 that found a state over 0.1 eV lower (3% of a mean formation energy) in 6 of them, by at most 0.8 eV. The larger ones among them had had about 50 to 65 starts on PET-MAD, where later ones have 112."], "first_starts_that_became_something_else_on_PET-MAD": {"H* + I*": 15}, "adsorption_energy_eV": {"reaction": "HI(g) → HI*", "rev-vdW-DF2": -0.3, "r²SCAN+rVV10": -0.28, "optB88-vdW": -0.34, "RPBE": 0.06, "range": "0.40 eV, 163% of their mean size (0.06 eV without RPBE)", "signs": "differ, but only by RPBE's"}, "desorption": {"about": "Whole, by detailed balance with an ideal gas, assuming that every collision sticks with no barrier, on 15 sites a nm². It may react sooner. The adsorbate's atoms vibrate harmonically on a rigid slab, with imaginary modes and those under 50 cm⁻¹ raised to that, which understates the entropy of what is loosely bound.", "°C": [200, 300, 400], "rev-vdW-DF2_zero_point_change_on_adsorbing_eV": 0.03, "free_energy_of_adsorption_at_10_Pa_eV": {"rev-vdW-DF2": [0.75, 0.96, 1.17], "r²SCAN+rVV10": [0.77, 0.98, 1.18], "optB88-vdW": [0.71, 0.92, 1.12]}, "log10_rate_constant_per_s": {"rev-vdW-DF2": [11.9, 12.3, 12.5], "r²SCAN+rVV10": [12.0, 12.4, 12.6], "optB88-vdW": [11.4, 11.9, 12.2], "range": [0.6, 0.5, 0.4]}, "unbound_at_this_structure_or_too_weakly_bound_for_a_rate_in": ["RPBE"]}, "in_rev-vdW-DF2": {"bonded": "no bond to the slab", "bonds_to_the_slab_Å": "none, and the nearest contact is 3.71 Å", "own_bonds_Å": {"I1–H2": 1.65}, "bader_charge_e": -0.02, "bader_charges_e": {"I1": 0.06, "H2": -0.08}, "work_function_eV": {"clean": 5.15, "with_it": 4.97}, "largest_move_of_a_slab_atom_Å": 0.01, "wavenumbers_cm-1": "11 12 37 243 245 2077", "poses_and_their_eV_above_it_on_the_structures_mesh": [["no bond to the slab", 0.0], ["no bond to the slab", 0.03]], "structure_Å": "I1 0.00 0.00 3.02; H2 0.02 -0.03 4.67"}, "doubts": ["Some of these results are doubtful; see the notes after them."], "notes_on_the_results": {"doubts": ["In DFT 1 of its 5 starts didn't stay whole, and the lowest of those became H* + I*, so this minimum may be a high and short-lived one, whose energy is no guide to how strongly the face binds it."]}, "run_times": ["a search for a fragment's poses with the learned potential PET-MAD (110 atoms): 300 s on 16 vCPUs (AMD EPYC).", "relaxations with a learned potential, and not DFT (110 atoms): 9 s on one shared H100.", "rev-vdW-DF2 relaxation of a slab, 6 runs (108 to 110 atoms): 32 to 386 s each on 16 vCPUs (AMD EPYC).", "rev-vdW-DF2 single point on a slab, with a search for lower electronic states, 3 runs (108 to 110 atoms): 27 to 424 s each on 16 vCPUs (AMD EPYC).", "r²SCAN+rVV10 single point on a slab, with a search for lower electronic states, 2 runs (108 to 110 atoms): 159 to 252 s each on 16 vCPUs (AMD EPYC).", "optB88-vdW single point on a slab, with a search for lower electronic states, 2 runs (108 to 110 atoms): 43 to 104 s each on 16 vCPUs (AMD EPYC).", "RPBE single point on a slab, with a search for lower electronic states, 2 runs (108 to 110 atoms): 38 to 76 s each on 16 vCPUs (AMD EPYC).", "rev-vdW-DF2 force constants of an adsorbate by finite differences in the DFT code (110 atoms): 315 s on 16 vCPUs (AMD EPYC)."]}